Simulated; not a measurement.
{"material": "amorphous SiO₂/largely crystalline HfO₂ with an oxide layer of 75% Al and 25% Ag", "family": "dipole layers between amorphous silica and largely crystalline hafnia", "design": {"dopant": "Al", "codopant": "Ag", "share": 25}, "added_cations_1e14_per_cm2": {"Ag": 1.81, "Al": 5.44}, "method": "Learned potentials made this structure. NEP89 quenched the two films, and PET-MAD relaxed them, and then, with every mass set to 25 u, melted the middle of the stack at 5000 K, held it at 3200 K for 4.5 ps, cooled it to 1400 K in 9 ps and then to 100 K, and relaxed it. r²SCAN at 500 eV (PAW, Γ point, dipole correction) then relaxed it for up to 12 steps, towards 0.12 eV/Å. Atoms tagged 0 stayed where the potentials put them, and those tagged 2 moved as one body. The undoped stacks' and crystalline oxides' values were calculated beforehand in the DFT code, with the same PAW files. A threshold shift is the vacuum step of a blank, which is the same stack with a layer of HfO₂, less this stack's.", "check_against_measurements": "This method missed its check: for six elements, differences between mean shifts were 0.32 V off, where 0.25 was allowed and predicting no change gives 0.44. That supports a large change's direction, and not its size. The other quantities are unchecked. No measured shift was compared for Ag. Measured with Al alone, in other stacks: +40 mV for each 10¹⁴/cm² (Suarez-Segovia et al., IEEE Electron Device Letters), and +0.12 V for 0.56 nm of its oxide (Zheng et al., IEEE Transactions on Electron Devices, 2022).", "limits": "There is no silicon channel, gate metal or fixed charge, and the layer was put at the interface by hand. The potentials have no explicit long-range electrostatics. PET-MAD's energies favour large dipoles more than r²SCAN's do, so it probably exaggerates differences between layers. The slab's free faces can set its gap. The melt's height is fixed by an assumed volume for each oxide, which the added thickness mostly repeats.", "note": "This is one small glass. Its step scatters from glass to glass by 0.6 to 1.2 V, depending on the layer, so only the mean of many is a prediction. A state's shares are as the DFT code divides it among the atoms, and another division would give other shares.", "zero_of_the_shifts": "The blank only adds HfO₂ to HfO₂, which should shift nothing, yet its vacuum step lies 0.26 ± 0.05 V from that of the stack with no layer, for an unknown cause. So the zero of these shifts is unsure by about that much, and those from the blank were mostly more negative than the measured ones.", "threshold_shift_of_all_cells_V": {"mean": -0.353, "standard_error": 0.078, "cells": 125, "mean_from_the_stack_with_no_layer": -0.095}, "r2SCAN": {"vacuum_step_hafnia_less_silica_eV": -0.309, "slab_gap_eV": 3.229, "highest_filled_state_shares": {"O": 0.46, "Si": 0.01, "Hf": 0.01, "Al": 0.01, "Ag": 0.51}, "lowest_empty_state_shares": {"O": 0.59, "Si": 0.25, "Hf": 0.03, "Al": 0.01, "Ag": 0.11}, "threshold_shift_V": -1.597, "largest_force_left_eV_per_angstrom": 0.091, "dopants": {"Ag": {"effective_coordination_number": 3.89, "oxygen_bond_angstrom": 2.344, "share_of_its_oxygens_on_Si": 0.86, "share_of_its_oxygens_on_Hf": 0.29}, "Al": {"effective_coordination_number": 4.08, "oxygen_bond_angstrom": 1.792, "share_of_its_oxygens_on_Si": 0.38, "share_of_its_oxygens_on_Hf": 0.57}}, "Si_O_Si_bridges": 41, "oxygens_on_one_Si": 13, "O_O_bonds": 0}, "structure_from_the_learned_potentials": {"cell_angstrom": [10.5, 10.5, 29.0], "elements": "O O O O O Si O Si O O O O Si O Si O Si O Si O O O O Si O Si Si Si O Si O O O Si O Si Si O Si Si O O Si O O Si O Si O O O O O O O Si Si O O O O Si O O O O O O Si O O Si O Hf O O O O Hf Hf O O Hf O O Hf O O Hf O Hf O O O O O Hf O Hf O O O O O O O Hf O O O Hf Hf Hf O O Hf O Hf Hf O O O Hf Hf Hf O O O O O O Hf Hf Hf O O Hf O O O O O O Hf Al O O O Al Al Al O O O Ag Al O O O Al O Ag", "tags": "000101110101011001100000000101101110000000101101110011000101111110111101122221211211221121212222121122221221211221121212221111222112111211111212111111111111111111", "positions_angstrom": [[1.98, 3.914, 8.186], [7.871, 2.614, 8.304], [5.545, 5.747, 6.808], [5.313, 7.187, 10.82], [4.013, 0.08, 6.228], [2.424, 10.289, 11.845], [4.789, 5.161, 12.426], [0.531, 5.196, 12.046], [9.98, 6.447, 5.426], [10.443, 1.798, 13.638], [4.756, 4.007, 8.575], [7.101, 1.082, 11.81], [0.583, 4.335, 8.915], [6.791, 9.371, 10.56], [5.366, 6.662, 12.472], [0.914, 9.46, 9.165], [7.845, 2.907, 6.689], [2.105, 5.142, 12.426], [4.078, 0.272, 9.371], [8.814, 4.104, 6.167], [8.344, 1.584, 5.853], [6.611, 7.559, 8.485], [1.002, 4.284, 5.772], [5.262, 9.753, 6.844], [1.362, 9.98, 6.651], [8.335, 0.04, 6.376], [10.143, 5.045, 6.266], [0.062, 10.294, 10.34], [5.351, 8.254, 6.22], [3.158, 3.263, 15.455], [1.241, 0.625, 11.059], [2.798, 0.661, 8.479], [10.456, 6.65, 12.324], [6.927, 10.017, 12.114], [3.685, 10.111, 10.767], [9.176, 7.733, 6.064], [5.084, 4.227, 7.006], [10.095, 8.07, 7.361], [2.203, 3.553, 6.598], [0.196, 9.522, 7.716], [6.27, 3.27, 6.438], [4.989, 9.603, 8.431], [7.332, 2.67, 11.767], [9.394, 0.018, 7.631], [9.319, 0.756, 9.924], [4.828, 3.161, 10.007], [2.123, 1.965, 6.293], [3.442, 4.275, 12.424], [8.09, 9.278, 12.951], [6.09, 3.385, 11.009], [6.756, 10.362, 6.715], [8.835, 9.25, 5.447], [4.432, 7.502, 13.424], [1.861, 8.85, 12.253], [10.26, 2.956, 9.088], [2.582, 0.539, 6.88], [6.294, 7.138, 6.937], [5.559, 9.854, 12.928], [7.734, 7.048, 6.256], [3.389, 3.414, 13.805], [8.547, 3.055, 10.818], [9.465, 3.026, 13.886], [7.88, 3.089, 13.239], [9.844, 9.172, 11.187], [3.555, 3.416, 11.0], [10.331, 5.324, 7.869], [4.962, 1.593, 9.544], [0.579, 4.929, 10.416], [8.94, 2.255, 9.495], [2.711, 0.715, 13.129], [3.7, 4.014, 6.189], [6.044, 8.188, 9.841], [7.672, 8.148, 17.539], [1.807, 7.412, 22.046], [5.304, 0.728, 23.574], [0.056, 1.042, 21.748], [5.303, 3.536, 23.512], [1.699, 2.406, 19.853], [8.807, 2.161, 22.041], [5.269, 1.355, 17.551], [6.02, 0.55, 15.906], [1.804, 0.729, 23.569], [3.666, 3.746, 19.487], [0.524, 9.89, 14.399], [5.308, 8.789, 23.52], [5.308, 7.413, 22.051], [6.522, 8.554, 15.19], [2.112, 4.902, 18.984], [3.557, 10.077, 23.146], [1.772, 7.716, 19.99], [0.058, 10.079, 23.144], [9.265, 7.827, 14.717], [3.556, 1.043, 21.754], [8.807, 5.976, 23.571], [5.302, 5.975, 23.574], [7.06, 8.821, 21.569], [3.441, 8.799, 19.38], [0.056, 6.295, 21.752], [1.936, 1.113, 18.032], [3.442, 2.445, 17.975], [1.805, 5.975, 23.567], [3.556, 6.296, 21.751], [1.803, 3.536, 23.507], [7.056, 6.296, 21.759], [5.348, 2.202, 19.799], [3.55, 3.565, 21.557], [0.054, 4.825, 23.136], [7.715, 5.026, 18.317], [0.056, 8.816, 21.566], [10.401, 5.247, 17.905], [0.136, 3.577, 19.274], [3.552, 4.826, 23.138], [5.305, 2.161, 22.045], [8.763, 0.022, 16.451], [3.081, 7.654, 17.703], [7.058, 10.079, 23.15], [6.398, 10.23, 18.198], [1.805, 2.16, 22.038], [8.802, 6.572, 18.125], [1.81, 8.787, 23.515], [8.805, 3.537, 23.51], [0.051, 3.567, 21.553], [1.739, 6.037, 17.281], [7.21, 8.976, 19.447], [0.103, 9.046, 19.552], [10.379, 7.968, 17.841], [7.054, 3.57, 21.559], [7.056, 1.046, 21.76], [8.808, 8.788, 23.523], [2.13, 1.954, 15.617], [7.25, 2.31, 17.709], [7.054, 4.826, 23.143], [6.949, 3.552, 19.368], [10.218, 9.036, 16.04], [1.66, 10.259, 19.522], [8.811, 0.73, 23.571], [10.495, 8.493, 12.88], [8.757, 7.411, 19.916], [5.293, 8.095, 19.866], [8.904, 10.046, 19.598], [2.518, 4.624, 16.117], [3.565, 8.819, 21.564], [1.358, 7.522, 15.823], [8.808, 7.415, 22.052], [2.583, 8.735, 16.329], [10.178, 4.26, 13.082], [4.667, 2.891, 15.977], [5.276, 4.758, 19.326], [8.849, 1.845, 16.881], [1.36, 0.993, 14.26], [7.655, 7.913, 14.009], [3.724, 9.439, 15.325], [3.759, 10.443, 18.145], [10.459, 2.12, 17.819], [6.6, 3.306, 15.114], [4.965, 8.89, 14.314], [6.902, 6.728, 12.97], [9.024, 2.976, 15.475], [1.373, 10.012, 16.862], [7.043, 9.705, 16.529], [8.863, 2.886, 19.922], [4.824, 1.293, 14.03]]}, "structure_after_r2SCAN": {"cell_angstrom": [10.5, 10.5, 29.0], "elements": "O O O O O Si O Si O O O O Si O Si O Si O Si O O O O Si O Si Si Si O Si O O O Si O Si Si O Si Si O O Si O O Si O Si O O O O O O O Si Si O O O O Si O O O O O O Si O O Si O Hf O O O O Hf Hf O O Hf O O Hf O O Hf O Hf O O O O O Hf O Hf O O O O O O O Hf O O O Hf Hf Hf O O Hf O Hf Hf O O O Hf Hf Hf O O O O O O Hf Hf Hf O O Hf O O O O O O Hf Al O O O Al Al Al O O O Ag Al O O O Al O Ag", "tags": "000101110101011001100000000101101110000000101101110011000101111110111101122221211211221121212222121122221221211221121212221111222112111211111212111111111111111111", "positions_angstrom": [[1.98, 3.914, 8.186], [7.871, 2.614, 8.304], [5.545, 5.747, 6.808], [5.229, 7.315, 10.766], [4.013, 0.08, 6.228], [2.388, 10.329, 11.825], [4.737, 5.262, 12.356], [0.507, 5.28, 12.001], [9.98, 6.447, 5.426], [10.378, 1.892, 13.546], [4.756, 4.007, 8.575], [7.098, 1.173, 11.758], [0.583, 4.335, 8.915], [6.76, 9.463, 10.493], [5.287, 6.775, 12.406], [0.914, 9.46, 9.165], [7.845, 2.907, 6.689], [2.084, 5.287, 12.352], [4.067, 0.288, 9.381], [8.814, 4.104, 6.167], [8.344, 1.584, 5.853], [6.611, 7.559, 8.485], [1.002, 4.284, 5.772], [5.262, 9.753, 6.844], [1.362, 9.98, 6.651], [8.335, 0.04, 6.376], [10.143, 5.045, 6.266], [0.037, 10.307, 10.324], [5.351, 8.254, 6.22], [3.063, 3.402, 15.376], [1.212, 0.655, 11.019], [2.798, 0.661, 8.479], [10.383, 6.713, 12.239], [6.874, 10.114, 12.045], [3.645, 10.113, 10.751], [9.176, 7.733, 6.064], [5.084, 4.227, 7.006], [10.095, 8.07, 7.361], [2.203, 3.553, 6.598], [0.196, 9.522, 7.716], [6.27, 3.27, 6.438], [4.989, 9.603, 8.431], [7.31, 2.757, 11.732], [9.394, 0.018, 7.631], [9.294, 0.777, 9.924], [4.797, 3.187, 10.006], [2.123, 1.965, 6.293], [3.393, 4.379, 12.358], [8.026, 9.379, 12.889], [6.054, 3.452, 10.993], [6.756, 10.362, 6.715], [8.835, 9.25, 5.447], [4.352, 7.604, 13.368], [1.827, 8.896, 12.249], [10.26, 2.956, 9.088], [2.582, 0.539, 6.88], [6.294, 7.138, 6.937], [5.481, 9.973, 12.818], [7.734, 7.048, 6.256], [3.291, 3.506, 13.719], [8.526, 3.132, 10.781], [9.434, 3.136, 13.831], [7.853, 3.215, 13.186], [9.822, 9.186, 11.167], [3.512, 3.473, 10.967], [10.331, 5.324, 7.869], [4.945, 1.611, 9.561], [0.562, 4.962, 10.388], [8.932, 2.276, 9.5], [2.659, 0.806, 13.069], [3.7, 4.014, 6.189], [5.998, 8.282, 9.78], [7.642, 8.348, 17.338], [1.713, 7.603, 21.857], [5.211, 0.92, 23.385], [-0.037, 1.233, 21.558], [5.21, 3.727, 23.322], [1.616, 2.594, 19.678], [8.714, 2.353, 21.852], [5.164, 1.526, 17.401], [5.937, 0.743, 15.742], [1.711, 0.92, 23.38], [3.559, 3.934, 19.304], [0.431, 10.014, 14.317], [5.214, 8.98, 23.331], [5.214, 7.604, 21.861], [6.414, 8.707, 15.076], [2.022, 5.1, 18.802], [3.464, 10.269, 22.956], [1.689, 7.875, 19.801], [-0.036, 10.271, 22.954], [9.163, 7.913, 14.659], [3.462, 1.234, 21.564], [8.713, 6.168, 23.382], [5.208, 6.166, 23.384], [6.967, 9.012, 21.379], [3.362, 8.956, 19.189], [-0.038, 6.486, 21.562], [1.844, 1.276, 17.895], [3.332, 2.614, 17.807], [1.711, 6.167, 23.378], [3.462, 6.487, 21.562], [1.709, 3.727, 23.317], [6.962, 6.488, 21.569], [5.258, 2.383, 19.598], [3.456, 3.757, 21.367], [-0.04, 5.016, 22.947], [7.577, 5.198, 18.078], [-0.038, 9.007, 21.376], [10.28, 5.374, 17.743], [0.042, 3.746, 19.103], [3.459, 5.017, 22.948], [5.211, 2.352, 21.855], [8.662, 0.208, 16.298], [2.961, 7.821, 17.515], [6.964, 10.27, 22.96], [6.295, 10.388, 18.032], [1.711, 2.352, 21.849], [8.694, 6.716, 17.931], [1.716, 8.978, 23.326], [8.711, 3.728, 23.321], [-0.042, 3.758, 21.364], [1.595, 6.214, 17.112], [7.137, 9.137, 19.258], [0.049, 9.194, 19.369], [10.348, 8.031, 17.675], [6.961, 3.761, 21.369], [6.963, 1.238, 21.571], [8.714, 8.979, 23.334], [2.05, 2.076, 15.532], [7.167, 2.47, 17.551], [6.961, 5.018, 22.953], [6.85, 3.737, 19.18], [10.075, 9.191, 15.951], [1.579, 10.431, 19.39], [8.717, 0.921, 23.382], [10.466, 8.531, 12.866], [8.648, 7.546, 19.723], [5.21, 8.262, 19.678], [8.841, 10.183, 19.376], [2.395, 4.77, 15.977], [3.471, 9.01, 21.375], [1.254, 7.678, 15.598], [8.714, 7.606, 21.862], [2.454, 8.883, 16.145], [10.181, 4.355, 13.053], [4.594, 3.083, 15.874], [5.172, 4.931, 19.144], [8.764, 2.001, 16.77], [1.299, 1.102, 14.178], [7.564, 8.025, 13.935], [3.611, 9.615, 15.18], [3.666, 10.607, 17.98], [10.367, 2.253, 17.688], [6.502, 3.487, 14.973], [4.861, 9.035, 14.205], [6.824, 6.836, 12.895], [9.0, 3.134, 15.402], [1.242, 10.133, 16.766], [6.943, 9.896, 16.371], [8.764, 3.084, 19.738], [4.798, 1.492, 13.852]]}, "run_times": ["melt and quench of 2 cells with the learned potential PET-MAD, 64 runs (162 atoms): 2,179 to 6,500 s each on 4 vCPUs (AMD EPYC, Intel Xeon).", "r²SCAN relaxation, 127 runs (162 atoms): 92 to 948 s each on 16 vCPUs (AMD EPYC, Intel Xeon).", "HSE06 single point, 4 runs (162 atoms): 328 to 1,134 s each on 16 vCPUs (AMD EPYC, Intel Xeon)."]}